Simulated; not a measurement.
{"formula": "MgSO4", "space_group": "Pnma", "property": "lattice thermal conductivity", "of": {"temperature_K": 300}, "method": {"name": "the phonons' Boltzmann equation with three-phonon, four-phonon and isotope scattering, and wave-like tunnelling between branches, on forces from r²SCAN", "program": "The DFT code, phono3py 4.13 and FourPhonon 1.3, with our own scripts for the force constants", "known_error": "Our test against measurement left out runs that failed such a check."}, "notes": ["An element's sites are numbered in the order in which the structure lists them.", "Wavevectors q are in the reciprocal axes of the conventional cell.", "The remaining notes are on the crystal's structure and ground state.", "The gap in r²SCAN is typically 20 to 30% too narrow, by our tests."], "caution": "Some of these results are doubtful; see the notes after them.", "structure": {"cell": {"a": 8.611, "b": 6.66, "c": 4.756}, "sites": [["Mg", "4a", 0, 0, 0], ["S", "4c", 0.1788, 0.25, 0.476], ["O", "4c", 0.1244, 0.25, 0.7728], ["O", "4c", 0.3529, 0.25, 0.4613], ["O", "8d", 0.1249, 0.0674, 0.3367]], "relaxed_in": "r²SCAN", "starting_structure": "a measured one from the Crystallography Open Database"}, "values": {"conductivity_W_per_m_K": null}, "ground_state": {"method": "r²SCAN", "program": "dft", "energy_above_hull_meV_per_atom": 5, "magnetic_order": "none"}, "notes_on_the_results": {"notes": ["The conductivity isn't settled, since the mesh of phonons is too coarse for it.", "The solution itself came to 2.39 W/(m K), as a mean over directions. That and the figures below may be far off, and count as no values. The force constants were fitted to the forces in 58 randomly displaced supercells, with Born charges found by perturbation theory with r²SCAN.", "By direction, the solution came to 3.31 W/(m K) along a, 1.76 along b and 2.10 along c.", "The heat capacity is 2.31 MJ/(m³ K). In displacements as large as classical thermal motion's, the cubic forces are 13% of the harmonic ones. The strongest bonds set that figure, which says little of a loosely held atom. Over all the modes, most of which carry little heat, the phonons' widths are on average 5.8% of their frequencies. Four-phonon collisions make 20% of the scattering of those that carry the heat.", "Half of the heat is carried by phonons below 80 cm⁻¹, and nine tenths below 252, in a spectrum that reaches 1287 and whose widest gap runs from 712 to 996. Half is carried by free paths of over 13 nm, in modes that hold 0.52% of the heat capacity. Half is carried by phonons that are faster than 3.7 km/s, and half by those that live longer than 3.4 ps. These medians follow whichever modes still carry the heat, so more scattering can raise them.", "By frequency, in steps of 50 cm⁻¹ from zero, the shares of the heat are 16, 41, 18, 10, 5, 2, 2, 1 and 1%, with 5% above 450. By branch, counted from the lowest at each wavevector, the first 6 carry 12, 21, 25, 2, 1 and 2%, and the other 66 together 37%.", "These are the 8 modes with the largest shares of the heat on this mesh of 225 wavevectors, each with its number of equivalent wavevectors, its frequency, speed and lifetime, and their joint share: branch 3 at q = (1/5, 0, 0), ×2, 62 cm⁻¹, 7.8 km/s, 17 ps, 11.7%; branch 3 at q = (1/5, 0, 1/9), ×4, 80 cm⁻¹, 6.5 km/s, 6.2 ps, 5.4%; branch 3 at q = (0, 0, 1/9), ×2, 52 cm⁻¹, 6.5 km/s, 8.3 ps, 4.0%; branch 7 at q = (2/5, 0, 0), ×2, 121 cm⁻¹, 7.2 km/s, 7.5 ps, 3.4%; branch 1 at q = (0, 1/5, 1/9), ×4, 48 cm⁻¹, 3.7 km/s, 9.8 ps, 3.3%; branch 2 at q = (0, 0, 1/9), ×2, 34 cm⁻¹, 4.2 km/s, 14 ps, 3.0%; branch 2 at q = (1/5, 0, 1/9), ×4, 43 cm⁻¹, 3.9 km/s, 9.2 ps, 2.9%; branch 7 at q = (2/5, 0, 1/9), ×4, 124 cm⁻¹, 5.6 km/s, 4.8 ps, 2.5%. The modes nearest Γ also stand for the longer waves that the mesh misses, so their shares, and those of the lowest frequencies, depend on the mesh. The four-phonon rates are sampled at random, so the lifetime and share of a mode that is scattered mostly that way can be far off.", "It would be 29% higher without four-phonon scattering, 1% higher with one isotope of each element, and the same by relaxation times. Tunnelling between modes gives 22% of it, or 0.52 W/(m K), which is left out of the shares of the heat above. Our own correction for the longest sound waves, which phono3py's mesh samples poorly, gives 13% of the conductivity. In grains of 100 nm, whose walls scatter every phonon, it is 1.99 W/(m K), or 83% as much. Of the heat in those grains, tunnelling aside, half is carried below 102 cm⁻¹ and nine tenths below 308, and the lowest three branches carry 50%. With the bulk crystal's tunnelling, the conductivity within such a grain is 2.56 W/(m K) along a, 1.63 along b and 1.79 along c. Tunnelling isn't calculated again for the mean values without four-phonon scattering, with one isotope of each element and in grains, but is held at 0.52 W/(m K).", "By the fitted force constants, the lowest optical mode at Γ is 86 cm⁻¹, moving the atoms mostly along c, with 61% of its kinetic energy on O (38% on O3 and 22% on O1), 21% on S and 18% on Mg; and the lowest mode of the waves that double the cell, at q = (1/2, 0, 0), is 67 cm⁻¹, moving the atoms mostly along c, with 57% of its kinetic energy on O (35% on O3 and 18% on O1), 24% on S and 18% on Mg.", "At 300 K its phonons are strongly damped. Heat then also shifts their frequencies, which is left out, and can change the value by a third or more.", "A separate calculation of its harmonic spectrum, by frozen waves, found no imaginary mode at its own wavevectors.", "The remaining notes are on the crystal's structure and ground state.", "The crystal lies 5 meV per atom above another structure of this formula, a measured one (COD 2300128) in space group Cmcm."]}, "run_times": {"this_property": ["Drawing of randomly displaced supercells: 3 s on 4 vCPUs (AMD EPYC).", "r²SCAN single point, 62 runs: from 8 s (120 atoms, 2 k-points) to 30 s (120 atoms, 6 k-points) on 16 vCPUs (AMD EPYC), summing to 15 min.", "r²SCAN DFPT permittivity and Born charges with their ground state (24 atoms, 36 k-points, further k-points of its own for the field's response): 38 s on 16 vCPUs (AMD EPYC).", "phono3py and FourPhonon, phonon Boltzmann transport with three-phonon scattering and randomly sampled four-phonon processes, after a fit of force constants to given forces (24 atoms, 225 three-phonon q-points): 4.8 min on 16 vCPUs (AMD EPYC).", "Together these used 5.3 vCPU-hours."]}}